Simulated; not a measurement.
{"material": "amorphous Ge₃₆As₂₆Te₃₈", "family": "selector and phase-change alloys", "design": {"base": "As", "second": "Ge", "second_percent": 36, "third": "Te", "third_percent": 38, "fourth": null, "fourth_percent": 0}, "nominal_atomic_percent": {"As": 26.0, "Ge": 36.0, "Te": 38.0}, "method": "One cell of this glass, which learned potentials quenched from the melt and DFT then relaxed. One cell's values scatter about the glass's. The melts were cooled under a load, which was chosen to bring six trial glasses near their measured densities. So fast a quench leaves more disorder than a real glass has, and the composition may really crystallise or unmix. VASP then calculated the cells in r²SCAN+rVV10 at one k-point, without spin. A cell counts as relaxed if no force is over 0.15 eV/Å. A learned potential proposes how the ions follow a strain or a field, and directions in which it slides are pinned. That can leave one cell's modulus a fifth too high. The moduli are Voigt's averages, an upper bound. Neighbours are counted within 0.4 Å of the sum of their covalent radii but not across four-membered rings, and their means are over the atoms. The mean bond length averages each kind of bond's median. The formation energy is from the elements' crystals and molecules, whose runs had their own cutoff and k-meshes, with no correction. The electrons' responses are plain r²SCAN's. The spectrum is of independent electrons on a finer mesh, with the empty bands raised by HSE06's shift. Tauc's line is fitted where α is 100,000 to 400,000 per cm. The index is at 1550 nm, from that spectrum alone. The index leaves out the defects' absorption, below the Tauc gap or under 0.25 eV in r²SCAN. A nearly gapless cell's index can be a fifth from the others'.", "check_against_measurements": {"summary": "Against measurements on chalcogenide films and glasses, this method's mean error, and its root-mean-square error in a change, were: density 3% low and 4% (32 cases, and 1 with no value); Young's modulus 14% low and 20% (32 cases); index 7% high and 11% (18 cases); dielectric constant κ 4% high and 24% (8 cases, and 2 with no value); Tauc gap 22% low and 29% (27 cases). Over amorphous materials of all sorts, they were 1% high and 2% for 50 bond lengths, and 1% high and 13% for 53 coordination numbers. Between like materials the Tauc gap did no better than predicting no change. There were too few cases to judge dielectric constant κ. No formation energy or thermal conductivity was compared.", "properties": {"density": {"bar": "met", "least_change_taken_as_resolved": "10%"}, "Young's modulus": {"bar": "missed, with an error in a change of 20%, against a bar of 13% and 44% for predicting no change", "least_change_taken_as_resolved": "22%"}, "refractive index": {"bar": "missed, with an error in a change of 11%, against a bar of 3.5% and 22% for predicting no change", "least_change_taken_as_resolved": "13%"}, "mean bond length": {"bar": "missed, with an error in a change of 2.7% among films, against a bar of 2% and 22% for predicting no change", "least_change_taken_as_resolved": "4%"}, "mean coordination number": {"bar": "missed, with an error in a change of 13% (15% among films), against a bar of 10% and 69% for predicting no change", "least_change_taken_as_resolved": "17%"}}, "failed": {"Tauc gap, between like materials": "an error in a change of 29%, against a bar of 9% and 24% for predicting no change"}}, "atoms_in_the_cell": {"As": 26, "Ge": 36, "Te": 38}, "density_g_per_cm3": 5.375, "youngs_modulus_gpa": 31.154, "mean_coordination": 2.9, "mean_bond_length_angstrom": 2.581, "formation_energy_ev_per_atom": 0.071, "refractive_index": 4.492, "tauc_gap_ev": 0.375, "bulk_modulus_gpa": 24.338, "shear_modulus_gpa": 12.107, "hse06_gap_between_levels_at_gamma_ev": 0.281, "failures": ["It gave no response to a field. Its gap in r²SCAN is under 0.25 eV, which is too narrow for a finite field."], "structure_from_the_learned_potential": {"cubic_cell_side_angstrom": 14.362, "positions_angstrom": {"As": [[2.71, 13.094, 2.363], [11.316, 12.513, 12.692], [11.021, 7.82, 0.285], [9.609, 9.102, 12.985], [6.225, 3.063, 0.243], [9.907, 11.2, 14.294], [13.779, 5.494, 13.928], [4.054, 7.535, 4.258], [9.461, 11.765, 8.036], [8.519, 11.527, 10.354], [11.777, 6.246, 11.4], [6.199, 12.329, 9.955], [9.481, 13.574, 11.34], [13.783, 5.693, 6.292], [0.751, 7.732, 6.617], [7.914, 13.74, 13.247], [12.032, 5.92, 7.974], [13.398, 4.345, 11.78], [5.588, 5.219, 9.078], [2.144, 1.038, 5.408], [5.849, 10.99, 13.9], [12.921, 7.668, 13.074], [13.16, 7.33, 9.656], [2.596, 4.103, 6.356], [8.383, 1.695, 14.143], [2.806, 9.629, 4.557]], "Ge": [[4.278, 4.56, 11.423], [8.64, 2.791, 11.939], [1.474, 0.722, 7.763], [4.419, 3.401, 7.805], [8.161, 5.548, 8.276], [4.529, 0.389, 5.313], [0.748, 4.446, 7.93], [5.158, 10.729, 11.511], [3.742, 10.915, 2.676], [2.876, 6.551, 6.196], [5.672, 12.472, 5.897], [12.579, 0.645, 13.204], [1.86, 5.644, 13.791], [13.058, 13.051, 9.601], [13.273, 10.714, 4.846], [6.006, 5.177, 13.24], [9.46, 1.344, 8.612], [9.645, 7.604, 4.847], [10.783, 7.846, 7.077], [4.553, 0.413, 2.807], [0.489, 5.598, 10.191], [11.7, 10.04, 1.167], [7.136, 8.843, 13.489], [6.097, 14.108, 11.668], [11.027, 13.741, 8.179], [5.938, 11.585, 3.593], [11.286, 1.968, 2.698], [9.213, 5.427, 1.588], [0.157, 3.3, 1.702], [3.88, 2.135, 0.863], [1.832, 12.4, 12.9], [9.726, 13.381, 4.49], [13.608, 13.347, 2.44], [0.503, 8.732, 4.312], [5.982, 8.427, 5.501], [2.741, 6.48, 1.685]], "Te": [[7.401, 6.183, 5.737], [12.087, 13.615, 5.806], [6.502, 2.105, 10.559], [3.981, 14.114, 13.196], [12.41, 9.889, 7.24], [10.856, 2.538, 10.598], [6.994, 3.889, 2.546], [3.347, 1.587, 9.403], [6.867, 13.605, 2.302], [12.353, 10.868, 10.901], [1.636, 12.909, 4.76], [9.27, 1.817, 4.418], [10.959, 3.509, 0.641], [8.992, 8.069, 8.937], [6.267, 6.994, 0.776], [10.987, 10.143, 3.667], [0.393, 0.708, 0.591], [7.876, 13.602, 6.942], [2.517, 6.797, 11.456], [5.409, 10.287, 7.342], [10.226, 3.099, 6.686], [3.57, 9.926, 0.275], [0.11, 0.027, 11.385], [8.352, 5.369, 12.093], [2.648, 10.783, 10.914], [14.04, 11.09, 0.867], [0.781, 12.551, 8.071], [6.093, 2.32, 6.158], [7.477, 9.509, 3.625], [0.165, 6.859, 2.487], [13.738, 2.233, 8.07], [13.463, 2.378, 4.003], [10.885, 5.63, 3.724], [2.403, 3.191, 13.007], [2.738, 3.879, 2.664], [4.168, 7.263, 8.365], [6.137, 8.324, 11.12], [10.969, 13.896, 1.777]]}}, "structure_relaxed_by_dft": {"cubic_cell_side_angstrom": 14.273, "positions_angstrom": {"As": [[2.649, 12.987, 2.346], [11.206, 12.414, 12.625], [11.096, 7.733, 0.318], [9.584, 8.967, 12.967], [6.169, 2.944, 0.266], [9.811, 11.106, 14.213], [13.685, 5.454, 13.78], [4.068, 7.4, 4.196], [9.31, 11.637, 7.94], [8.446, 11.449, 10.293], [11.791, 6.397, 11.232], [6.166, 12.32, 9.841], [9.43, 13.515, 11.244], [13.67, 5.6, 6.175], [0.706, 7.642, 6.542], [7.893, 13.614, 13.189], [11.976, 5.966, 7.897], [13.341, 4.374, 11.593], [5.411, 5.051, 9.138], [2.054, 1.0, 5.381], [5.825, 10.952, 13.78], [12.98, 7.701, 12.976], [13.208, 7.418, 9.469], [2.551, 4.015, 6.288], [8.346, 1.66, 14.138], [2.802, 9.485, 4.474]], "Ge": [[4.278, 4.919, 11.447], [8.65, 2.775, 11.932], [1.41, 0.6, 7.741], [4.254, 3.261, 7.834], [8.26, 5.44, 8.336], [4.471, 0.453, 5.222], [0.71, 4.376, 7.85], [5.179, 10.646, 11.372], [3.69, 10.787, 2.591], [2.835, 6.459, 6.15], [5.494, 12.399, 5.863], [12.412, 0.696, 13.007], [1.856, 5.575, 13.691], [12.927, 12.849, 9.551], [13.221, 10.719, 4.706], [6.075, 5.094, 13.23], [9.389, 1.342, 8.619], [9.613, 7.533, 4.787], [10.778, 7.898, 6.971], [4.512, 0.418, 2.716], [0.55, 5.643, 10.076], [11.648, 9.992, 1.167], [7.087, 8.758, 13.442], [6.085, 14.029, 11.627], [10.925, 13.608, 8.156], [5.87, 11.445, 3.577], [11.151, 2.006, 2.737], [9.142, 5.424, 1.572], [0.088, 3.507, 1.784], [3.721, 2.044, 0.759], [1.975, 12.09, 13.038], [9.735, 13.334, 4.484], [13.675, 13.59, 2.312], [0.462, 8.654, 4.256], [5.934, 8.278, 5.599], [2.7, 6.442, 1.677]], "Te": [[7.469, 6.033, 5.772], [12.09, 13.623, 5.81], [6.454, 2.155, 10.599], [3.915, 14.051, 13.063], [12.305, 9.994, 7.155], [10.873, 2.476, 10.592], [6.971, 3.86, 2.549], [3.4, 1.254, 9.309], [6.844, 13.512, 2.316], [12.197, 10.68, 10.9], [1.597, 12.76, 4.754], [9.149, 1.83, 4.51], [10.909, 3.531, 0.623], [9.035, 8.008, 8.879], [6.03, 6.975, 0.797], [10.901, 10.017, 3.68], [0.445, 1.045, 0.371], [7.737, 13.51, 6.858], [2.495, 6.987, 11.498], [5.2, 10.248, 7.334], [10.264, 3.15, 6.74], [3.512, 9.844, 0.126], [0.032, 14.195, 11.326], [8.372, 5.371, 12.044], [2.67, 10.806, 10.784], [14.001, 11.081, 1.053], [0.756, 12.34, 8.017], [6.013, 2.381, 6.145], [7.379, 9.337, 3.637], [0.08, 6.894, 2.345], [13.603, 2.146, 8.088], [13.365, 2.331, 4.02], [10.77, 5.459, 3.748], [2.484, 3.262, 12.535], [2.726, 3.866, 2.67], [4.147, 7.174, 8.336], [6.181, 8.23, 11.034], [10.948, 13.804, 1.819]]}}, "run_times": ["melt and quench on a learned NEP in LAMMPS, and an anneal on PET-MAD-S 1.6, 6 runs (100 atoms): 849 to 1,056 s each on 4 vCPUs (AMD EPYC).", "r²SCAN+rVV10 relaxation in VASP, 6 runs (100 atoms): 564 to 1,374 s each on 16 vCPUs (AMD EPYC).", "r²SCAN response to a field in VASP, 3 runs (100 atoms): 2,328 to 3,195 s each on 16 vCPUs (AMD EPYC).", "r²SCAN+rVV10 force constants in VASP, 3 runs (100 atoms): 604 to 922 s each on 16 vCPUs (AMD EPYC).", "r²SCAN+rVV10 elastic constants in VASP, 6 runs (100 atoms): 655 to 1,265 s each on 16 vCPUs (AMD EPYC, Intel Xeon).", "HSE06 levels in VASP, 4 runs (100 atoms): 148 to 353 s each on 16 vCPUs (AMD EPYC).", "r²SCAN optical spectrum in VASP, 4 runs (100 atoms): 579 to 892 s each on 16 vCPUs (AMD EPYC).", "r²SCAN response to a field in VASP, with no result: 100 s on 16 vCPUs (AMD EPYC)."]}